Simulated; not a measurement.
{"formula": "Ca3Zn3Ga8", "space_group": "Immm", "property": "electric field gradients and quadrupole couplings", "method": {"name": "r²SCAN", "program": "dft", "known_error": "In our tests on 74 crystals, 83 quadrupole couplings of various elements lay typically 10% from the measured ones, and within 25% four times in five, though small ones can be far off."}, "notes": ["The gradients are for atoms at rest. Vzz is the tensor's principal value of largest size. A coupling is the size of eQVzz/h, for the isotope's tabulated quadrupole moment Q (Stone, IAEA, INDC(NDS)-0833, 2021). A site's number counts its element's sites in the structure's order."], "caution": "Some of these results are doubtful; see the notes after them.", "values": {"sites": {"Ca1": {"Vzz_1e21_V_per_m2": 0.85, "asymmetry": 0.49, "isotope": "43Ca", "quadrupole_coupling_size_MHz": 0.839, "highest_NQR_line_MHz": 0.175}, "Ca2": {"Vzz_1e21_V_per_m2": -0.72, "asymmetry": 0.99, "isotope": "43Ca", "quadrupole_coupling_size_MHz": 0.71, "highest_NQR_line_MHz": 0.136}, "Zn1": {"Vzz_1e21_V_per_m2": -0.65, "asymmetry": 0.93, "isotope": "67Zn", "quadrupole_coupling_size_MHz": 1.93, "highest_NQR_line_MHz": 0.517}, "Zn2": {"Vzz_1e21_V_per_m2": 0.88, "asymmetry": 0.25, "isotope": "67Zn", "quadrupole_coupling_size_MHz": 2.6, "highest_NQR_line_MHz": 0.77}, "Ga1": {"Vzz_1e21_V_per_m2": 5.21, "asymmetry": 0.97, "isotope": "69Ga", "quadrupole_coupling_size_MHz": 21.5, "highest_NQR_line_MHz": 12.4}, "Ga2": {"Vzz_1e21_V_per_m2": -1.97, "asymmetry": 0.5, "Vzz_axis": "along a", "isotope": "69Ga", "quadrupole_coupling_size_MHz": 8.14, "highest_NQR_line_MHz": 4.23}}}, "structure": {"cell": {"a": 4.292, "b": 9.635, "c": 12.728}, "sites": [["Ca", "2a", 0, 0, 0], ["Ca", "4i", 0, 0, 0.3019], ["Zn", "2d", 0.5, 0, 0.5], ["Zn", "4h", 0, 0.188, 0.5], ["Ga", "8l", 0, 0.2828, 0.1432], ["Ga", "8l", 0, 0.3667, 0.3447]], "relaxed_in": "r²SCAN", "starting_structure": "a calculated one from the Alexandria database"}, "ground_state": {"method": "r²SCAN", "program": "dft", "energy_above_hull_meV_per_atom": 46, "magnetic_order": "none"}, "notes_on_the_results": {"notes": ["At Ga2, a coarser mesh of k-points changes the gradient by 6%.", "By Löwdin's projections, Ga1's p orbital along the axis of Vzz holds 0.76 electrons, and the two across it 0.84 each on average; Ga2's p orbital along the axis of Vzz holds 0.79 electrons, and the two across it 0.80 each on average. These counts move charge from anions to cations, so they compare only between sites with like neighbours, and to about 0.03 electron. In our tests an imbalance of under 0.2 electron followed the gradient poorly.", "At Ca1, Ca2, Zn1 and Zn2, a coarser mesh of k-points may change the gradient by up to a quarter, or by 0.04 × 10²¹ V/m² where it is small.", "Where the asymmetry is near 1, Vzz's sign and axis say little."]}, "run_times": {"this_property": ["r²SCAN single point with electric field gradients, 2 runs (14 atoms): 13 s (375 k-points) and 22 s (675 k-points) on 16 vCPUs (AMD EPYC).", "r²SCAN single point (14 atoms, 375 k-points): 20 s on 16 vCPUs (AMD EPYC).", "Together these used 15 vCPU-minutes."]}}